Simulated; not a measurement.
{"property": "core-level binding energies and their shifts (XPS)", "surface": "bare TiN(100)", "species": "Hacac (acetylacetone (enol)), adsorbed whole. 2 of its O are each bonded to 1 Ti of the surface; 1 of its C is bonded to 1 Ti of the surface.", "structure_from": "r²SCAN+rVV10 in our DFT code relaxed it, after a search with a learned potential. It's the lowest structure found in which the adsorbate stays whole, and its reactions, which may lead lower, weren't searched for. In that functional it lies at -2.19 eV from the clean slab and the free adsorbate.", "series": ["Core levels after adsorption of the β-diketones on bare TiN(100), changing the end groups", "Core levels after adsorption of Hacac on the bare (100) faces of cubic nitrides and carbides, changing the compound", "Core levels after adsorption of Hacac on the metals, nitrides and oxides that meet in selective deposition, changing the surface"], "slab": "The slab was cut from the bulk crystal, with 4 atomic layers. The lowest 2 are held at the bulk's places. Here its cell has 52 Ti, 52 N, 5 C, 2 O and 8 H in all, on 1.16 nm², which makes 0.86 of the added species per nm².", "definition": "A binding energy is the energy that takes one electron out of that atom's core shell, with the other electrons relaxed and the nuclei held, as in the main line of an X-ray photoelectron spectrum (XPS). It counts from the Fermi level. For a shift from a gas, the clean face's work function is added. A shift is this line less the other, so that a positive one is a higher binding energy. Its initial-state part is the change in the depth of the shell's Kohn–Sham level without a hole, and its final-state part is the rest, which is negative where the hole is better screened. Satellites, multiplets and vibrations are left out.", "method": "Plane-wave PAW DFT in VASP 6.6.1, in r²SCAN, RPBE and PBEsol, all on that one structure, with a cutoff of 450 eV, real-space projectors, Gaussian smearing of 0.15 eV, a Γ-centred 3×3 mesh, and the Coulomb kernel cut off across the vacuum. The PAW files are Ti_sv, N_GW, C, O and H. Each energy is the difference of two self-consistent total energies, with and without the hole (ΔSCF). The hole is spherical and has no spin, and the rest of the core is frozen. The runs have no spin. The electron goes to the Fermi level. Our own classical correction, for a charge and its mirror image with the calculated dipole, takes out the repulsion of the hole's periodic images. Charges are Bader's, from critic2, and count the hole's own. They're only a rough guide to a shift, since a hole makes its atom's basin swell, and the border between two atoms of one element moves easily. So a species' gain of Bader electrons overstates what the hole draws from the slab, most of all where its atom is bonded to the surface. A bond here is a distance within about 0.4 Å of the sum of two covalent radii.", "scale": "The calculation gives only differences, so each functional is made to match one measured line of each element, which no shift depends on: O 1s at 539.9 eV in H2O gas (as given by Ozaki et al., 2016); C 1s at 290.84 eV in CH4 gas (as given by Wang and Chong, 2025); Ti 2p3/2 at 453.8 eV from the Fermi level in titanium (as given by the X-Ray Data Booklet); N 1s at 405.52 eV in NH3 gas (as given by Jana and Herbert, 2023).", "known_errors": "Our lab check was on faces of metals, clean and with atoms or small molecules. r²SCAN missed 19 measured shifts of the substrate's own top atoms by 0.07 eV on average, or 20% of their mean size (RPBE by 0.06 eV and PBEsol by 0.06 eV), and by 0.1 at most, and had the right sign in 15 of the 15 of 0.2 eV or more. It missed 34 binding energies by 0.20 eV on average, or 0.05% (RPBE by 0.26 eV and PBEsol by 0.27 eV), and by 0.7 at most. In a change of those from one species or surface to another it missed by 0.29 eV, or 23% of the changes' mean size. That met our own marks. It had no case like this one, with such a species on this sort of substrate, so these values' errors may be larger. The scale of Ti is set in a metallic crystal, and carries over to other materials less well. On such scales r²SCAN's binding energies of gases were off from measurements by -0.1 to +0.1 eV for Sn, -1.2 to -0.3 eV for Ti, -1.1 to -0.3 eV for Cr, +0.3 to +0.4 eV for Fe and +0.2 to +0.9 eV for Co (at most 0.3%), and no other element was tested. A distance between such a line and another element's has that error too, and shifts between like compounds should be surer. On the molecules by which we chose the PAW files, r²SCAN's shifts differed on average from those of all-electron PySCF, whose whole core relaxes, by 0.03 eV for O (2%; 8 molecules; 0.05 eV in the final-state part alone), 0.05 eV for C (1%; 10 molecules; 0.03 eV in the final-state part alone), 0.09 eV for Ti (3%; 3 molecules; 0.10 eV in the final-state part alone) and 0.04 eV for N (1%; 8 molecules; 0.02 eV in the final-state part alone). In tests on Al, Cu or Ru, a line moved by 0.02 eV on average and 0.07 at most with the holes twice as far apart, at the same coverage (6 holes, in PBEsol); by 0.01 eV on average and 0.02 at most with a finer k-mesh (6 holes, in PBEsol); by 0.04 eV on average and 0.14 at most with a cutoff of 600 eV and exact projectors (6 holes, in r²SCAN). At the top of a tall species the holes' distance moved one by 0.11 eV. No thicker slab of a metal was tested. No shift of a surface species from a free molecule was checked against measurements, and such a one also has the error of the face's vacuum level. The lines are for this coverage, and include the field of the species in the other cells. In three PBEsol tests outside metals, a quarter of the coverage moved a line by 0.14 to 0.37 eV, or 14 to 27% of the species' change to the vacuum level. A line also depends on its structure: bonds 0.02 Å shorter moved one molecule's Hf 4f by 0.22 eV.", "substrate": {"about": "Its own lines are of a hole in a supercell of 128 atoms of the bulk crystal, at the slab's calculated lattice. The scales' crystals have lattices of their own, so even a pure metal's line can differ a little from the one that sets its scale.", "binding_energy_eV": {"Ti 2p3/2": {"r²SCAN": 454.73, "RPBE": 454.75, "PBEsol": 454.76}, "N 1s": {"r²SCAN": 397.22, "RPBE": 397.22, "PBEsol": 397.43}}, "clean_face's_work_function_eV": {"r²SCAN": 2.71, "RPBE": 2.63, "PBEsol": 2.91}, "work_function_with_the_species_in_r²SCAN_eV": 3.14}, "lines": [{"line": "O 1s", "atom": "O1", "which_is": "O in Hacac, bonded to H and C, and to Ti of the surface", "atoms_like_it_with_itself": 1, "bond_lengths_ang": {"H": [0.99], "C": [1.49], "surface Ti": [2.16]}, "hydrogen_bonds": ["donated to O, 1.73 Å from the H"], "height_over_the_clean_face's_outermost_heavy_atom_ang": 2.0, "binding_energy_eV": {"r²SCAN": 532.77, "RPBE": 532.68, "PBEsol": 532.73}, "shifts": [{"from": "free Hacac's O bonded to H and C", "eV": {"r²SCAN": -3.21, "RPBE": -3.27, "PBEsol": -3.09}, "initial-state_part_in_r²SCAN_eV": -0.84, "final-state_part_in_r²SCAN_eV": -2.37}], "in_r²SCAN": {"bader_charge_without_and_with_the_hole_e": [-1.23, -0.8], "species'_gain_of_bader_electrons_with_the_hole": 0.49, "correction_for_the_hole's_images_already_included_eV": -0.03}}, {"line": "C 1s", "atom": "C2", "which_is": "C in Hacac, bonded to 2 C and O, and to Ti of the surface", "atoms_like_it_with_itself": 1, "bond_lengths_ang": {"C": [1.48, 1.52], "O": [1.49], "surface Ti": [2.27]}, "height_over_the_clean_face's_outermost_heavy_atom_ang": 2.1, "binding_energy_eV": {"r²SCAN": 285.32, "RPBE": 285.26, "PBEsol": 285.37}, "shifts": [{"from": "free Hacac's C bonded to O and 2 C (the one at 292.87 eV in r²SCAN, 1.31, 1.38 and 1.49 Å from its heavy neighbours)", "eV": {"r²SCAN": -4.84, "RPBE": -4.76, "PBEsol": -4.59}, "initial-state_part_in_r²SCAN_eV": -2.22, "final-state_part_in_r²SCAN_eV": -2.62}], "in_r²SCAN": {"bader_charge_without_and_with_the_hole_e": [0.15, -0.64], "species'_gain_of_bader_electrons_with_the_hole": 0.58, "correction_for_the_hole's_images_already_included_eV": -0.04}}, {"line": "O 1s", "atom": "O3", "which_is": "O in Hacac, bonded to C, and to Ti of the surface", "atoms_like_it_with_itself": 1, "bond_lengths_ang": {"C": [1.35], "surface Ti": [2.0]}, "hydrogen_bonds": ["accepted from O, 1.73 Å from the H"], "height_over_the_clean_face's_outermost_heavy_atom_ang": 2.0, "binding_energy_eV": {"r²SCAN": 531.39, "RPBE": 531.28, "PBEsol": 531.41}, "shifts": [{"from": "free Hacac's O bonded to C", "eV": {"RPBE": -3.22, "PBEsol": -3.01}, "initial-state_part_in_r²SCAN_eV": -0.67, "final-state_part_in_r²SCAN_eV": -2.44}], "in_r²SCAN": {"bader_charge_without_and_with_the_hole_e": [-1.23, -0.75], "species'_gain_of_bader_electrons_with_the_hole": 0.5, "correction_for_the_hole's_images_already_included_eV": -0.03}}, {"line": "C 1s", "atom": "C4", "which_is": "C in Hacac, bonded to O and 2 C", "atoms_like_it_with_itself": 1, "bond_lengths_ang": {"O": [1.35], "C": [1.37, 1.5]}, "height_over_the_clean_face's_outermost_heavy_atom_ang": 2.4, "binding_energy_eV": {"r²SCAN": 286.04, "RPBE": 285.87, "PBEsol": 285.99}, "shifts": [{"from": "free Hacac's C bonded to O and 2 C (the one at 292.87 eV in r²SCAN, 1.25, 1.43 and 1.50 Å from its heavy neighbours)", "eV": {"r²SCAN": -4.12, "RPBE": -4.12, "PBEsol": -3.94}, "initial-state_part_in_r²SCAN_eV": -1.25, "final-state_part_in_r²SCAN_eV": -2.87}], "in_r²SCAN": {"bader_charge_without_and_with_the_hole_e": [0.49, -0.6], "species'_gain_of_bader_electrons_with_the_hole": 0.66, "correction_for_the_hole's_images_already_included_eV": -0.02}}, {"line": "C 1s", "atom": "C5", "which_is": "C in Hacac, bonded to H and 2 C", "atoms_like_it_with_itself": 1, "bond_lengths_ang": {"H": [1.09], "C": [1.37, 1.48]}, "height_over_the_clean_face's_outermost_heavy_atom_ang": 2.5, "binding_energy_eV": {"r²SCAN": 284.55, "RPBE": 284.46, "PBEsol": 284.53}, "shifts": [{"from": "free Hacac's C bonded to H and 2 C", "eV": {"r²SCAN": -2.89, "RPBE": -2.97, "PBEsol": -2.8}, "initial-state_part_in_r²SCAN_eV": -0.43, "final-state_part_in_r²SCAN_eV": -2.46}], "in_r²SCAN": {"bader_charge_without_and_with_the_hole_e": [-0.07, -1.27], "species'_gain_of_bader_electrons_with_the_hole": 0.6, "correction_for_the_hole's_images_already_included_eV": -0.04}}, {"line": "C 1s", "atom": "C6", "which_is": "C in Hacac, bonded to 3 H and C", "atoms_like_it_with_itself": 2, "bond_lengths_ang": {"H": [1.09, 1.09, 1.1], "C": [1.52]}, "height_over_the_clean_face's_outermost_heavy_atom_ang": 3.1, "doubt": "With a hole in every cell the work function is under 2 eV, so the species probably draws too many electrons. In one such test, putting the holes twice as far apart cut those by 30%, and the line by 0.11 eV.", "binding_energy_eV": {"r²SCAN": 285.34, "RPBE": 285.29, "PBEsol": 285.21}, "shifts": [{"from": "free Hacac's C bonded to 3 H and C (the one at 291.21 eV in r²SCAN, 1.49 Å from its heavy neighbour)", "eV": {"r²SCAN": -3.16, "RPBE": -3.2, "PBEsol": -3.09}, "initial-state_part_in_r²SCAN_eV": -1.13, "final-state_part_in_r²SCAN_eV": -2.03}], "in_r²SCAN": {"bader_charge_without_and_with_the_hole_e": [0.08, -1.09], "species'_gain_of_bader_electrons_with_the_hole": 0.49, "range_of_the_like_atoms'_initial-state_shifts_from_this_one_eV": [0.0, 0.28], "correction_for_the_hole's_images_already_included_eV": -0.08}}, {"line": "Ti 2p3/2", "atom": "Ti7", "which_is": "surface Ti bonded to 5 N, and to C of the species", "atoms_like_it_with_itself": 1, "bond_lengths_ang": {"N": [2.12, 2.12, 2.13, 2.13, 2.16], "species C": [2.27]}, "height_over_the_clean_face's_outermost_heavy_atom_ang": 0.0, "binding_energy_eV": {"r²SCAN": 454.95, "RPBE": 454.9, "PBEsol": 454.87}, "shifts": [{"from": "the substrate's own line", "eV": {"r²SCAN": 0.23, "RPBE": 0.14, "PBEsol": 0.11}, "initial-state_part_in_r²SCAN_eV": 0.18, "final-state_part_in_r²SCAN_eV": 0.05}], "in_r²SCAN": {"bader_charge_without_and_with_the_hole_e": [1.88, 1.5], "correction_for_the_hole's_images_already_included_eV": 0.0}}, {"line": "Ti 2p3/2", "atom": "Ti8", "which_is": "surface Ti bonded to 5 N, and to O of the species", "atoms_like_it_with_itself": 2, "bond_lengths_ang": {"N": [2.08, 2.11, 2.12, 2.13, 2.13], "species O": [2.16]}, "height_over_the_clean_face's_outermost_heavy_atom_ang": -0.1, "binding_energy_eV": {"r²SCAN": 455.03, "RPBE": 455.0, "PBEsol": 455.0}, "shifts": [{"from": "the substrate's own line", "eV": {"r²SCAN": 0.31, "RPBE": 0.25, "PBEsol": 0.24}, "initial-state_part_in_r²SCAN_eV": 0.38, "final-state_part_in_r²SCAN_eV": -0.07}], "in_r²SCAN": {"bader_charge_without_and_with_the_hole_e": [1.92, 1.54], "range_of_the_like_atoms'_initial-state_shifts_from_this_one_eV": [0.0, 0.23], "correction_for_the_hole's_images_already_included_eV": 0.0}}], "agreement_of_the_functionals": {"shifts_whose_sign_they_agree_on": 8, "shifts_whose_sign_they_disagree_on": 0, "their_mean_span": "0.16 eV, or 6% of the shifts' mean size"}, "clean_face's_top_atoms'_binding_energies_in_r²SCAN_eV": ["Ti bonded to 5 N, 0.2 Å deep: 454.80", "Ti bonded to 6 N, 2.2 Å deep: 454.55"], "structure": {"about": "In Å, with z along the outward normal. The atoms with lines are numbered, and the rest of the species and the slab's nearest atoms follow.", "cell_ang": [[10.77, 0.0, 0.0], [0.0, 10.77, 0.0], [0.0, 0.0, 21.0]], "atoms": ["O1 0.00 0.00 0.00", "C2 0.68 1.33 0.08", "O3 -2.33 1.22 0.00", "C4 -1.65 2.31 0.44", "C5 -0.28 2.38 0.45", "C6 1.81 1.17 1.09", "Ti7 1.48 1.83 -1.98", "Ti8 -0.14 -0.65 -2.06", "C -2.51 3.35 1.09", "H -1.95 4.26 1.31", "H -2.91 2.96 2.03", "H -3.37 3.59 0.46", "H 0.15 3.27 0.90", "H 2.50 0.39 0.76", "H 2.37 2.11 1.16", "H 1.45 0.91 2.09", "H -0.95 0.19 0.19", "Ti -2.65 1.01 -1.96", "N -0.15 -0.65 -4.14", "N 0.27 -2.72 -2.01", "N 3.57 2.24 -2.00", "N 1.94 -0.25 -2.06", "N 1.09 3.91 -2.02", "N -2.23 -1.07 -2.01", "N -0.59 1.43 -2.21", "N 1.50 1.83 -4.14", "N -3.07 -7.68 -2.07", "Ti -0.98 3.48 -2.10", "Ti 1.90 -0.22 -4.17", "Ti 0.26 -2.71 -4.17", "Ti -2.22 -1.04 -4.15", "Ti 2.33 -2.31 -2.17", "Ti -1.81 -3.14 -2.16", "Ti -0.57 1.42 -4.19", "Ti 3.98 0.18 -2.16", "Ti 3.16 4.31 -2.16", "Ti 1.08 3.88 -4.16", "Ti 3.56 2.24 -4.17", "Ti -3.47 -5.62 -2.17", "N 6.05 0.59 -2.03", "Ti 5.65 2.66 -2.17"]}, "run_times": ["the ground state of a slab in VASP, in PBEsol and then RPBE and then r²SCAN (119 atoms): 3,357 s on 16 vCPUs (AMD EPYC).", "a core hole of a slab in VASP, in PBEsol and then RPBE and then r²SCAN, 8 runs (119 atoms): 2,085 to 3,903 s each on 16 vCPUs (AMD EPYC, Intel Xeon)."]}